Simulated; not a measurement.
{"formula": "Cs2AgSbCl6", "space_group": "Fm-3m", "property": "surface energy and band edges", "of": {"face": "(1 1 0)", "termination": "half a plane of Cl, with Cs2AgSbCl2 at 1.88 Å beneath it as cut"}, "method": {"name": "r²SCAN+rVV10 on a slab, with HSE06 for the band edges that are marked so", "program": "dft", "known_error": "In our tests on ten faces, ionisation energies were on average 0.4 eV off in HSE06 and 0.8 in r²SCAN, and up to 1.1 and 1.7 too low (MgO), and seven faces' affinities 0.3 and 0.4 eV off on average, and up to 0.9 and 1.2; the surface energy is untested."}, "notes": ["The cut leaves half of one plane on each side, and a face that ends in a whole plane can have very different values.", "The cut breaks 15.1 Cs–Cl (3.75 Å), 2.5 Ag–Cl (2.67 Å) and 2.5 Sb–Cl (2.64 Å) bonds per nm², for the two new faces together.", "The slab is bare and stoichiometric. A learned potential (PET-OMat) chose its cut and starting positions, from which r²SCAN+rVV10 relaxed it, with its middle held. A reconstruction may have been missed.", "The values leave out spin–orbit coupling.", "The remaining notes are on the crystal's structure and ground state.", "r²SCAN+rVV10 puts Cu's and Ag's filled d levels too high, so such a compound's gap is typically 1 to 2 eV too narrow, and can close."], "values": {"surface_energy_J_per_m2": 0.3, "ionisation_energy_eV": 5.72, "electron_affinity_eV": 4.15, "ionisation_energy_hse06_eV": 6.12, "electron_affinity_hse06_eV": 3.97, "gap_at_face_eV": 1.56, "tensile_surface_stress_averaged_over_directions_N_per_m": 0.2, "outer_atoms_move_out_from_slab_middle_A": {"Cl": {"least": -0.47, "greatest": -0.34}}}, "structure": {"cell": {"a": 10.616}, "sites": [["Cs", "8c", 0.25, 0.25, 0.25], ["Ag", "4a", 0, 0, 0], ["Sb", "4b", 0.5, 0.5, 0.5], ["Cl", "24e", 0.2512, 0, 0]], "relaxed_in": "r²SCAN+rVV10", "starting_structure": "a measured one from the Crystallography Open Database", "slab": {"atoms": 50, "thickness_A": 18.8, "surface_cell": {"a": 7.51, "b": 10.62, "gamma": 90.0}}}, "ground_state": {"method": "r²SCAN+rVV10", "program": "dft", "energy_above_hull_meV_per_atom": 0, "magnetic_order": "none"}, "notes_on_the_results": {"notes": ["Another cut of this face gives 0.29 J/m²."]}, "run_times": {"this_property": ["The learned potential PET-OMat, first guess at the structure, which DFT may not use (10 atoms): 7 s on 4 vCPUs (Intel Xeon).", "The learned potential PET-OMat, screening and relaxations of candidate slabs, 3 runs (at most 128 atoms): from 37 s (1 face) to 4.8 min (8 faces) on 16 vCPUs, summing to 6.7 min.", "r²SCAN+rVV10 relaxation in a fixed cell, 10 runs (cell with vacuum): from 16 s (40 atoms, 9 k-points, 2 steps) to 63 s (80 atoms, 6 k-points, 4 steps) on 16 vCPUs (AMD EPYC), summing to 5.5 min.", "r²SCAN+rVV10 single point, 10 runs (cell with vacuum): from 14 s (40 atoms, 9 k-points) to 38 s (80 atoms, 6 k-points) on 16 vCPUs (AMD EPYC), summing to 3.2 min.", "r²SCAN+rVV10 single point, 9 runs: from 8 s (10 atoms, 45 k-points) to 41 s (30 atoms, 6 k-points, cell with vacuum) on 4 vCPUs (AMD EPYC), summing to 4.0 min.", "r²SCAN+rVV10 single point with band energies, 5 runs (cell with vacuum): from 27 s (40 atoms, 9 k-points, bands at 10 k-points) to 86 s (80 atoms, 6 k-points, bands at 14 k-points) on 16 vCPUs (AMD EPYC), summing to 3.9 min.", "r²SCAN+rVV10 single point with band energies (10 atoms, 3×3×3 k-mesh, bands at 1 k-point): 6 s on 4 vCPUs (AMD EPYC).", "HSE06 single point with band energies (10 atoms, 3×3×3 k-mesh, bands at 3 k-points): 12 s on 16 vCPUs (AMD EPYC).", "HSE06 single point, 5 runs (cell with vacuum): from 33 s (30 atoms, 4 k-points) to 86 s (60 atoms, 2 k-points) on 16 vCPUs (AMD EPYC), summing to 4.5 min.", "Together these used 6.7 vCPU-hours.", "These runs were for 5 cuts of its faces together."]}}